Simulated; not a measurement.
{"formula": "LaPd3", "space_group": "Pm-3m", "property": "relaxed structure and ground state", "method": {"name": "optB88-vdW", "program": "VASP 6.6.1", "in_general": "The crystal is relaxed with density functional theory in VASP, a plane-wave PAW code, using optB88-vdW, a nonlocal van der Waals functional, with spin. DFT starts from a learned potential's guess (PET-MAD or PET-OMat) where that lies near the starting structure, and from the starting structure too where the guess goes far. A few collinear magnetic orders are tried wherever a moment survives, and the relaxation keeps the starting symmetry unless such an order lowers it. All this is at 0 K, for perfectly ordered crystals, without zero-point energy, spin–orbit coupling or a Hubbard U. VASP gives the energies, forces and stresses, and our own optimiser moves the atoms and the cell, with the stress corrected for the finite cutoff."}, "structure": {"cell": {"a": 4.226}, "sites": [["La", "1a", 0, 0, 0], ["Pd", "3c", 0, 0.5, 0.5]], "relaxed_in": "optB88-vdW", "starting_structure": "a measured one from the Crystallography Open Database", "before_relaxation": {"space_group": "Pm-3m", "cell": {"a": 4.228}, "sites": [["La", "1a", 0, 0, 0], ["Pd", "3c", 0, 0.5, 0.5]]}}, "values": {"volume_Å3_per_atom": 18.86, "density_g_per_cm3": 10.08, "formation_energy_eV_per_atom": -0.845, "band_gap_eV": 0.0, "magnetic_order": "none"}, "measured": ["Measured at an unlisted temperature: a = 4.228 Å (Croft and Levine, Journal of Applied Physics 53, 2122, 1982; COD 1523422). The relaxed volume is 0.1% smaller."], "notes_on_the_results": {"notes": ["Relaxed LaPd₃: space group Pm-3m, 4 atoms in the primitive cell, 18.86 Å³ per atom, 10.08 g/cm³", "Neighbours: La has 12 Pd at 2.99 Å [cuboctahedron]. Pd has 4 La at 2.99 Å and 8 Pd at 2.99 Å [cuboctahedron].", "Formation energy: −0.845 eV per atom, from double hcp La (space group P6_3/mmc) and fcc Pd (space group Fm-3m, ferromagnetic in optB88-vdW, unlike the real metal).", "Magnetism: no moments. No lower state came from starting with parallel spins.", "Band gap (optB88-vdW): none, so it is a metal. The density of states at the Fermi level, averaged over about 0.1 eV, is 0.24 per eV per atom."]}, "run_times": {"this_calculation": ["VASP, optB88-vdW single point, 3 runs (4 atoms, light settings): from 32 s (54 k-points, spin-polarised) to 63 s (500 k-points, spin-polarised) on 16 vCPUs, summing to 2.2 min.", "The learned potential PET-OMat, finite-difference Hessian to precondition DFT's relaxation, 2 runs (4 atoms): 9 to 10 s each on 4 vCPUs (AMD EPYC).", "VASP, optB88-vdW relaxation, 2 runs (4 atoms, 3 steps): 2.6 min (256 k-points) and 3.8 min (1,458 k-points) on 16 vCPUs.", "VASP, optB88-vdW single point with band energies (4 atoms, 9×9×9 k-mesh, bands at 68 k-points): 60 s on 16 vCPUs (Intel Xeon).", "Together these used 2.6 vCPU-hours."]}}